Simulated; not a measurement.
{"formula": "CeNi2P2", "space_group": "I4/mmm", "property": "magnetic ground state among collinear orders", "method": {"name": "r²SCAN", "program": "dft", "known_error": "On compounds of Ce, Yb and the actinides in our tests, it told rightly whether a magnet has a net moment or is an antiferromagnet in 29 of 41, and gave moments to 30 of 43 that have no magnetic order."}, "notes": ["The moments are spins alone, and a site's is that within a sphere whose radius is about 0.4 of its atom's shortest bond.", "A real form can lie above another if it is made at high pressure or temperature. DFT can also misrank two forms, as r²SCAN puts rutile above anatase, and hcp Co above bcc.", "r²SCAN leaves the 4f electron of trivalent Ce at the Fermi level, which can make an insulator a metal. A partly filled 4f shell has several states in r²SCAN, and a calculation can end in one that is up to 0.1 eV per atom above the lowest.", "r²SCAN can give a metal moments that are too large, or that the real one lacks, and can choose the wrong order.", "The moment on Ce is the spin alone, without the orbital moment, which opposes the spin and is usually larger."], "caution": "Some of these results are doubtful; see the notes after them.", "structure": {"cell": {"a": 3.906, "c": 9.677}, "sites": [["Ce", "2a", 0, 0, 0], ["Ni", "4d", 0, 0.5, 0.25], ["P", "4e", 0, 0, 0.37]], "relaxed_in": "r²SCAN", "starting_structure": "a calculated one from the Materials Project"}, "values": {"magnetic_order": "antiferromagnetic", "kind_of_order_is_decided_in_this_method": true, "net_moment_μB_per_formula_unit": 0.0, "site_moments_μB": {"Ce": [0.7, -0.7]}, "list_of_orders": [{"order": "the ground state's order (spins opposed in all of the Ce–Ce pairs at 3.91 Å, none at 5.53 Å and half at 5.55 Å)", "energy_meV_per_magnetic_atom": -3.0}, {"order": "parallel spins", "energy_meV_per_magnetic_atom": 0}, {"order": "spins opposed in half of the Ce–Ce pairs at 3.91 Å, all at 5.53 Å and half at 5.55 Å", "energy_meV_per_magnetic_atom": 1.4}, {"order": "spins opposed in none of the Ce–Ce pairs at 3.91 Å, none at 5.53 Å and all at 5.55 Å", "energy_meV_per_magnetic_atom": 3.6}]}, "ground_state": {"method": "r²SCAN", "program": "dft", "energy_above_hull_meV_per_atom": 35}, "notes_on_the_results": {"notes": ["By their coarse meshes of k-points, the list's energies can be several meV off.", "The crystal lies 35 meV per atom above another structure of this formula, one built by analogy with a form of ThNi₂P₂, in space group Pnma.", "Spins are opposed in all of the Ce–Ce pairs at 3.91 Å and in none at 5.52 Å. The spins form alternating (110) layers, 2.8 Å apart.", "This is the lowest state found from five collinear starts. The list's distances and energies, per Ce, are from rougher runs with fewer k-points, on the structure relaxed from parallel spins. With the two compared states relaxed and with the full k-points, this state lies 5.1 meV per Ce below parallel spins. The list leaves out the state without moments, which lies at +56."]}}